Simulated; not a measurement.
{"material": "amorphous HfSiO₄", "defect": "Ce in place of Hf", "method": "These results are calculated by density functional theory, in the hybrid HSE06 unless a key names another functional. The film is modelled by 6 periodic cells, with no surface, which were chosen from 8 for a low energy, a wide gap and few dangling bonds. First the learned potential PET-MAD-S 1.6 quenched them from the melt at about 70 K/ps, with springs to keep hot anions from pairing. r²SCAN then aged each by keeping whichever of over 100 local disturbances lowered it, and r²SCAN+rVV10 relaxed it to zero stress. Plain r²SCAN then relaxed its atoms once more. Each site is a random Hf atom of a cell. The film only relaxes about the defect, and isn't melted or annealed with it, so an impurity that was there during growth may be bonded otherwise. Our plane-wave PAW DFT code relaxed each charge at fixed volume and spin, first in r²SCAN (500 eV) from distorted starts and from the neighbouring charges' structures, and then in HSE06 (450 eV) from the best of those, at Γ. Spin–orbit coupling and zero-point motion are left out. Charged cells have Kumagai and Oba's correction, and vertical levels that of Gake et al., both in our own code, with the film's dielectric constants from perturbation theory in r²SCAN, at Γ in one to three of its cells.", "known_error": "In our tests, mostly on vacancies, H and main-group guests in oxides and nitrides, a site's thermodynamic level in HSE06 moved by 0.05 eV in VASP at the same structures (root mean square), by 0.2 in a cell four times as large, and by 0.2 with 60% more starts, which moved a mean of six sites by 0.1. Most hardly moved, and a few by 1 eV or more. Those starts moved HSE06's vertical levels by 0.4 eV, and formation energies in both HSE06 and r²SCAN by 0.2, apart from two sites in Si₃N₄. Where we compared them, HSE06's gaps of such cells lay from about 1.5 eV under measured ones (SiO₂ and AlN) to about 1 over (Nb₂O₅), so whether a level near an edge is in a real film's gap isn't settled.", "check_against_measurements": "In HSE06, eleven vertical levels in amorphous oxides were 0.9 eV from measured absorption, photoemission and detrapping energies (root mean square), which misses our bar of 0.6, though an absorption also has the attraction that these leave out. The error in a change was 1.2 eV, against 2.1 for predicting none. HSE06's thermodynamic levels in two silicate glasses failed against redox potentials in melts: under 80% of pairs were in order, and changes were worse than predicting none. A melt compensates each charge and these cells don't, and the errors follow the defect's charge, by about 1 eV for each unit.", "definitions": "A level is the Fermi level at which two relaxed charges are equal in energy, whatever barrier lies between them. A vertical level keeps the atoms of its first charge, and has no attraction between electron and hole. Each method's edges are its own highest filled and lowest empty levels of the same cell with nothing added. They can be tail states, and they and the film's own traps can lie on the miscoordinated atoms that a fast quench leaves. U is the level at which a charge gains an electron less that at which it loses one. It is given only at sites where every carrier is on or beside the defect, and the spin on the Ce changes in both steps with no bond between anions made or broken, so its mean needn't be the difference of the mean levels. A carrier counts as spread if under about half of it lies in a sphere of 15 atoms' volume. So small a cell can't hold a shallow, hydrogen-like state. A state with no unpaired electron is spin-restricted. Each method has its own state of each charge, which is the lowest that it found, except that one with a spread carrier has to be 0.7 eV lower to count, and one with a carrier trapped elsewhere 0.5 eV. Charges that weren't tried can be lower, as the film itself can trap further carriers. A bond is any contact within 0.45 Å of the covalent radii's sum that no third atom bridges at over 80°. Formation energies have the Fermi level at the method's own valence edge, and exchange atoms with fcc Ce and hcp Hf. They leave out what the glass itself gained, where undoing the defect shows a gain. If the Ce held all the change, its formal valence would be the charge plus 4. An atom's spin or share is that in its Voronoi cell.", "charges_tried": ["+1", "0", "−1"], "site": "4 of 6", "place_angstrom": [6.62, 8.73, 2.95], "bonds_of_the_Hf_that_was_there_in_r2scan": "O at 2.00, O at 2.05, O at 2.13, O at 2.14, O at 2.22, O at 2.28, O at 2.28 Å", "the_host_cells_atoms_by_number_of_bonds_in_r2scan": {"Hf": {"5": 4, "6": 9, "7": 5}, "O": {"2": 37, "3": 33, "4": 2}, "Si": {"4": 18}}, "structure_before_relaxing_made_from_the_r2scan_host": {"lattice_angstrom": [[11.671, 0.136, -0.065], [0.136, 11.793, 0.113], [-0.066, 0.114, 11.023]], "positions_angstrom": {"Hf1": [11.41, 11.2, 8.56], "Hf2": [4.65, 9.94, 5.41], "Hf3": [5.67, 0.86, 3.98], "Hf4": [9.27, 8.8, 1.05], "Hf5": [10.23, 3.2, 1.16], "Hf6": [3.83, 8.27, 1.97], "Hf7": [5.29, 6.45, 5.55], "Hf8": [5.61, 5.52, 9.22], "Hf9": [6.31, 8.98, 8.08], "Hf10": [10.28, 2.3, 8.36], "Hf11": [6.39, 11.01, 0.47], "Hf12": [8.24, 10.66, 5.15], "Hf13": [5.71, 2.35, 0.66], "Hf14": [7.97, 11.83, 8.65], "Hf15": [9.15, 7.39, 5.7], "Hf16": [7.79, 4.68, 6.71], "Hf17": [9.25, 2.15, 4.93], "O18": [7.54, 10.64, 6.95], "O19": [0.67, 1.09, 8.43], "O20": [11.48, 3.58, 7.49], "O21": [1.17, 6.86, 9.68], "O22": [1.81, 2.32, 6.34], "O23": [0.93, 4.69, 5.54], "O24": [10.71, 7.82, 8.32], "O25": [3.38, 10.98, 4.02], "O26": [9.76, 3.53, 10.1], "O27": [8.96, 8.13, 10.3], "O28": [9.8, 1.26, 1.34], "O29": [9.29, 5.88, 3.7], "O30": [0.27, 10.84, 6.74], "O31": [4.72, 10.29, 7.57], "O32": [9.98, 5.2, 1.3], "O33": [6.14, 0.87, 2.03], "O34": [3.28, 0.73, 7.89], "O35": [2.2, 9.01, 2.75], "O36": [5.1, 0.8, 10.74], "O37": [0.75, 9.47, 9.25], "O38": [7.55, 3.04, 0.27], "O39": [1.28, 7.79, 7.23], "O40": [2.63, 3.85, 2.88], "O41": [7.49, 4.55, 8.91], "O42": [5.82, 8.44, 6.19], "O43": [0.48, 3.04, 1.47], "O44": [7.77, 3.82, 4.8], "O45": [8.24, 8.19, 7.69], "O46": [6.71, 10.28, 9.63], "O47": [8.19, 11.91, 10.83], "O48": [2.85, 3.02, 0.34], "O49": [10.01, 11.86, 4.85], "O50": [3.21, 7.4, 0.32], "O51": [4.95, 3.49, 9.88], "O52": [6.02, 0.78, 8.04], "O53": [11.15, 2.63, 5.03], "O54": [9.58, 10.19, 8.83], "O55": [1.72, 5.28, 0.78], "O56": [2.62, 9.2, 5.48], "O57": [9.0, 2.96, 6.75], "O58": [11.02, 7.04, 5.2], "O59": [4.76, 8.36, 3.94], "O60": [8.16, 2.05, 8.95], "O61": [5.77, 5.23, 7.15], "O62": [3.35, 5.34, 9.81], "O63": [4.64, 2.51, 4.15], "O64": [10.49, 0.72, 9.95], "O65": [5.55, 7.44, 8.97], "O66": [5.17, 9.63, 1.46], "O67": [9.67, 0.57, 7.51], "O68": [6.45, 5.68, 0.0], "O69": [5.45, 6.95, 2.13], "O70": [7.2, 4.95, 2.42], "O71": [1.85, 6.92, 4.72], "O72": [10.32, 10.45, 0.78], "O73": [4.59, 5.15, 4.21], "O74": [0.56, 10.4, 4.23], "O75": [7.75, 9.99, 1.79], "O76": [9.26, 3.27, 3.03], "O77": [0.17, 5.55, 3.18], "O78": [9.28, 5.81, 6.89], "O79": [6.27, 10.54, 4.17], "O80": [7.31, 6.32, 5.37], "O81": [7.77, 7.42, 1.72], "O82": [2.49, 3.04, 8.75], "O83": [10.49, 7.73, 2.14], "O84": [10.0, 9.55, 5.61], "O85": [8.04, 8.71, 4.37], "O86": [7.51, 0.94, 4.7], "O87": [4.97, 3.69, 1.9], "O88": [4.8, 0.22, 5.76], "O89": [3.67, 6.99, 6.59], "Si90": [9.37, 8.56, 8.81], "Si91": [6.72, 6.18, 1.47], "Si92": [3.33, 3.66, 9.94], "Si93": [0.61, 7.98, 8.66], "Si94": [10.43, 6.18, 2.49], "Si95": [9.82, 11.92, 0.34], "Si96": [11.12, 10.73, 5.34], "Si97": [4.7, 0.16, 7.4], "Si98": [4.22, 3.85, 3.33], "Si99": [2.11, 9.98, 4.02], "Si100": [0.49, 3.26, 6.1], "Si101": [2.05, 1.76, 7.84], "Si102": [0.53, 5.99, 4.7], "Si103": [2.3, 6.34, 10.68], "Si104": [8.12, 3.38, 9.85], "Si105": [1.89, 3.8, 1.45], "Si106": [8.33, 4.56, 3.47], "Si107": [2.34, 7.66, 6.06], "Ce108": [6.62, 8.73, 2.95]}}, "gap_in_hse06_ev": 5.93, "gap_in_r2scan_ev": 4.77, "levels": [{"charges": "+1/0", "above_valence_edge_in_hse06_ev": 0.97, "below_conduction_edge_in_hse06_ev": 4.97, "above_valence_edge_in_r2scan_ev": 0.27, "notes_on_hse06": ["Here a carrier lies mainly on the film's atoms beyond the defect's first neighbours at charge +1, in a trap that the film has anyway or that the defect made."]}, {"charges": "0/−1", "above_valence_edge_in_hse06_ev": 3.11, "below_conduction_edge_in_hse06_ev": 2.82, "above_valence_edge_in_r2scan_ev": 2.67}], "vertical_levels": [{"from_charge": "0", "to_charge": "−1", "above_valence_edge_in_hse06_ev": 4.38, "below_conduction_edge_in_hse06_ev": 1.55}, {"from_charge": "−1", "to_charge": "0", "above_valence_edge_in_hse06_ev": 1.66, "below_conduction_edge_in_hse06_ev": 4.27}], "states_in_hse06": [{"charge": "+1", "unpaired_electrons": 1, "carriers": "some trapped elsewhere in the film", "lowest_of_the_charges_tried_at_fermi_levels": "below 0.97 eV", "formation_energy_in_r2scan_ev": 0.69, "correction_included_in_hse06_ev": 0.14, "bonds_of_the_added_Ce": "O at 2.07, O at 2.22, O at 2.24, O at 2.29, O at 2.31, O at 2.43, O at 2.53, O at 3.07 Å", "atoms_with_most_spin": [{"atom": "O36", "spin": 0.78, "from_the_added_atom_angstrom": 5.3, "bonds": "Hf at 2.10, Hf at 2.10 Å"}, {"atom": "O33", "spin": 0.18, "from_the_added_atom_angstrom": 4.2, "bonds": "Hf at 2.11, Hf at 2.11, Hf at 2.29 Å"}], "other_minima": [{"uncorrected_energy_over_this_in_hse06_ev": 0.44, "unpaired_electrons": 1}, {"uncorrected_energy_over_this_in_hse06_ev": 0.89, "unpaired_electrons": 1, "carriers": "on or beside the defect"}], "unpaired_electrons_tried_in_either_method": [1], "starts": {"HSE06": 3, "r²SCAN": 10}, "largest_force_ev_per_angstrom": 0.045, "relaxed_positions_of_atoms_that_moved_over_0.15_angstrom": {"Hf3": [5.54, 0.78, 3.99], "Hf11": [6.45, 10.86, 0.56], "Hf12": [8.31, 10.78, 5.26], "Hf13": [5.57, 2.44, 0.65], "Hf15": [9.24, 7.46, 5.84], "O24": [10.72, 7.88, 8.18], "O25": [3.54, 11.09, 4.05], "O27": [9.1, 8.03, 10.27], "O30": [0.38, 11.05, 6.77], "O32": [10.13, 5.16, 1.28], "O33": [5.86, 0.77, 1.91], "O35": [2.27, 9.21, 2.73], "O36": [4.94, 0.71, 10.83], "O38": [7.41, 2.98, 0.23], "O52": [5.9, 0.69, 8.32], "O74": [0.66, 10.63, 4.25], "O81": [7.77, 7.35, 1.54], "O84": [10.12, 9.73, 5.74], "O85": [8.3, 8.85, 4.5], "O89": [3.73, 7.2, 6.56], "Si96": [11.22, 10.9, 5.38], "Si99": [2.19, 10.17, 4.0], "Ce108": [6.73, 8.57, 3.18]}}, {"charge": "0", "unpaired_electrons": 0, "lowest_of_the_charges_tried_at_fermi_levels": "above 0.97 eV and below 3.11 eV", "formation_energy_in_r2scan_ev": 0.97, "bonds_of_the_added_Ce": "O at 2.10, O at 2.17, O at 2.21, O at 2.28, O at 2.33, O at 2.45, O at 2.51 Å", "unpaired_electrons_tried_in_either_method": [0], "starts": {"HSE06": 1, "r²SCAN": 8}, "largest_force_ev_per_angstrom": 0.045, "relaxed_positions_of_atoms_that_moved_over_0.15_angstrom": {"Hf12": [8.32, 10.74, 5.28], "Hf15": [9.22, 7.44, 5.84], "O30": [0.39, 11.01, 6.75], "O79": [6.31, 10.59, 4.31], "O81": [7.78, 7.33, 1.58], "O84": [10.1, 9.68, 5.79], "O85": [8.25, 8.82, 4.51], "Ce108": [6.7, 8.64, 3.11]}}, {"charge": "−1", "unpaired_electrons": 1, "carriers": "on or beside the defect", "lowest_of_the_charges_tried_at_fermi_levels": "above 3.11 eV", "formation_energy_in_r2scan_ev": 3.64, "correction_included_in_hse06_ev": 0.18, "bonds_of_the_added_Ce": "O at 2.28, O at 2.29, O at 2.38, O at 2.39, O at 2.39, O at 2.61, O at 2.77, O at 2.95, O at 3.09 Å", "atoms_with_most_spin": [{"atom": "Ce108", "spin": 0.98}], "other_minima": [{"uncorrected_energy_over_this_in_hse06_ev": 0.05, "unpaired_electrons": 1}], "unpaired_electrons_tried_in_either_method": [1], "starts": {"HSE06": 2, "r²SCAN": 8}, "largest_force_ev_per_angstrom": 0.034, "relaxed_positions_of_atoms_that_moved_over_0.15_angstrom": {"Hf1": [11.3, 11.21, 8.11], "Hf11": [6.44, 10.93, 0.62], "Hf12": [8.54, 10.88, 5.54], "Hf15": [9.16, 7.35, 5.97], "O18": [7.47, 10.61, 7.14], "O24": [10.68, 7.84, 8.16], "O25": [3.56, 10.96, 3.99], "O27": [9.14, 8.04, 10.28], "O28": [10.03, 1.25, 1.1], "O30": [0.67, 11.6, 6.49], "O37": [0.69, 9.56, 8.93], "O49": [10.18, 12.05, 4.63], "O52": [5.92, 0.73, 8.19], "O53": [11.16, 2.79, 5.04], "O59": [4.69, 8.21, 4.06], "O64": [10.31, 0.59, 9.64], "O67": [9.47, 0.56, 7.24], "O69": [5.46, 6.81, 2.07], "O72": [10.41, 10.41, 0.63], "O74": [0.72, 10.55, 4.1], "O78": [9.21, 5.7, 7.01], "O79": [6.38, 10.58, 4.43], "O81": [7.87, 7.3, 1.51], "O84": [10.5, 10.14, 6.16], "O85": [8.59, 9.0, 4.84], "O86": [7.59, 0.99, 4.85], "Si95": [9.88, 11.86, 0.19], "Si96": [11.44, 11.17, 5.25], "Si99": [2.25, 10.02, 3.96], "Ce108": [6.94, 8.55, 3.33]}}]}